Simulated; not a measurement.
{"formula": "BaSc2Si3O10", "space_group": "P2_1/m", "property": "point defect", "of": {"defect": "interstitial H"}, "method": {"name": "r²SCAN supercell at one k-point, searched from several starting structures in PBEsol, corrected for its size, and set against HSE06's band edges", "program": "VASP 6.6.1, with our DFT code for the band edges and the permittivity, and pydefect 0.10.1 for the correction", "known_error": "Hydrogen's levels were 0.07 eV from measured ones on average in eight semiconductors, though in wide gaps it came out deep where a shallow state is also seen; formation energies were 0.5 eV off for Schottky and Frenkel pairs, nearly all in halides, and a like calculation of neutral oxygen vacancies was 0.8 eV off."}, "notes": ["Charges from +1 to −1 were calculated, in a supercell of 96 atoms whose images lie 9.6 Å apart. There, at one mean-value k-point, away from Γ, VASP relaxed eleven defect structures with PBEsol, and then, with r²SCAN, the best at each charge that the defect held. A relaxation stops, often at its first step in the second functional, once it is predicted to gain under 4 meV more in the first or 8 meV in the second, and that gain is counted. One that runs out of steps may have up to 50 meV left. The size correction (after Kumagai and Oba) uses a static permittivity of 9.6 to 10.5 by axis.", "Only its likeliest places were calculated, so a lower one may have been missed. Only the nearest neighbours are listed, so longer bonds may be left out. HSE06 often makes so wide a gap too narrow, by a few tenths of an eV or, in the widest, by over 2 eV, so levels may lie further from one edge or both than is given, and one just inside the true gap may be missed. The edges' error also passes into the formation energies of charged states, and of those with a shallow or localised carrier.", "The remaining notes are on the crystal's structure and ground state.", "The gap in r²SCAN is typically 20 to 30% too narrow, by our tests."], "values": {"host_band_gap_eV": 6.84, "stable_charges": [1, -1], "transition_levels": [{"charges": "+1/-1", "above_valence_band_eV": 4.25, "below_conduction_band_eV": 2.59}], "formation_energy_with_fermi_level_at_valence_band_top_eV": {"+1": -1.98, "-1": 6.51}, "formation_energy_with_fermi_level_in_mid_gap_eV": 1.44, "growth_for_these_energies": {"favours_the_defect": "most", "chemical_potentials_from_elements_at_0_K_eV": {"H": -0.71}, "in_equilibrium_with": ["H₂ gas at 1000 K and 1 bar"]}}, "structure": {"cell": {"a": 5.281, "b": 11.948, "c": 6.602, "beta": 107.19}, "sites": [["Ba", "2e", 0.2396, 0.25, 0.4758], ["Sc", "4f", 0.1518, 0.6018, 0.1777], ["Si", "2e", 0.427, 0.25, 0.0121], ["Si", "4f", 0.3028, 0.5537, 0.7104], ["O", "2e", 0.1238, 0.25, 0.8614], ["O", "2e", 0.6539, 0.25, 0.8928], ["O", "4f", 0.102, 0.5424, 0.8577], ["O", "4f", 0.1482, 0.6116, 0.4865], ["O", "4f", 0.4566, 0.0608, 0.6989], ["O", "4f", 0.4587, 0.1424, 0.1686]], "relaxed_in": "r²SCAN", "starting_structure": "a measured one from the Crystallography Open Database"}, "ground_state": {"method": "r²SCAN", "program": "our DFT code", "energy_above_hull_meV_per_atom": 0, "magnetic_order": "none"}, "notes_on_the_results": {"notes": ["Aligned by the mean electrostatic potential, HSE06's valence-band top lies 0.78 eV below r²SCAN's, and its conduction-band bottom 0.59 eV above r²SCAN's, whose gap is 5.46 eV with the supercell's settings. Unless it is said below, a deep level stays put while those edges move, so its depth changes by that edge's shift.", "The level (+1/−1) takes more than one electron at once (negative U), and there the charge 0 lies 1.01 eV higher.", "At a charge of +1, it has 1 O at 1.00 Å. At a charge of −1, it has 1 Si at 1.63 Å.", "With the Fermi level at the valence-band top, the formation energy is 3.28 eV at a charge of 0. By these runs that charge is never stable.", "H₂ is taken as no richer than at 1000 K and 1 bar, and all else is at 0 K. Steam and hydrogen's other gaseous compounds are counted only as solids at 0 K, so in a crystal that hydrogen reduces easily the true formation energy is higher. With the Fermi level less than 1.98 eV above the valence-band top, or less than 0.33 eV below the conduction-band bottom, its energy is below zero, so it would form until it had pushed the Fermi level back."]}, "run_times": {"this_property": ["Our DFT code, r²SCAN single point (32 atoms, 24 k-points): 22 s on 4 vCPUs (AMD EPYC).", "Our DFT code, HSE06 single point with band energies (32 atoms, 12 k-points, bands at 3 k-points): 1.8 min on 16 vCPUs (AMD EPYC).", "Our DFT code, r²SCAN single point with band energies (32 atoms, 48 k-points, bands at 4 k-points): 25 s on 16 vCPUs (AMD EPYC).", "Our DFT code, r²SCAN DFPT Γ-point phonons, permittivity and Born charges with their ground state (32 atoms, 24 k-points, further k-points of its own for the field's response): 81 s on 16 vCPUs (AMD EPYC).", "pydefect, finite-size charge corrections, 11 runs: 2 to 3 s each on 4 vCPUs (Intel Xeon), summing to 24 s.", "Its runs, timed or not, include those on the perfect crystal, and any on an element, but not those behind its hull of competing phases."]}}